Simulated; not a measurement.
{"material": "amorphous Ge₅₀Pb₅₀ oxide", "nominal_atomic_percent": {"Ge": 20.0, "O": 60.0, "Pb": 20.0}, "how_its_cells_were_made": "The learned potential PET-MAD-S 1.6 cooled 6 melts of about 100 atoms (starting temperature 3500 to 3800 K) at 77 to 84 K/ps, with its pressure corrected to DFT's, to 45% of their starting temperature, and then to 300 K in a few ps. VASP, in r²SCAN+rVV10 without spin, then relaxed each glass's atoms and volume at 0 K. Springs kept the hot anions from pairing. So fast a quench leaves more disorder than a real glass has, and the composition may really crystallise or unmix.", "cell": "Number 6 of 6. One cell's values scatter about the glass's.", "atoms_in_the_cell": {"Ge": 20, "O": 60, "Pb": 20}, "structure": {"method": "A learned potential's quench, last relaxed in r²SCAN+rVV10 by our DFT code.", "cubic_cell_side_angstrom": 11.746, "positions_angstrom": {"Ge": [[1.16, 0.71, 10.09], [7.86, 9.19, 11.73], [4.21, 11.73, 2.43], [0.32, 7.7, 2.52], [3.16, 8.76, 3.54], [8.9, 2.0, 7.15], [3.86, 4.11, 5.58], [5.45, 5.7, 9.58], [2.75, 2.66, 2.76], [1.96, 1.85, 7.22], [8.07, 8.77, 5.89], [0.34, 1.51, 1.27], [5.59, 8.54, 7.99], [9.56, 3.48, 1.52], [7.02, 4.12, 11.57], [4.09, 6.92, 5.27], [0.61, 7.71, 9.41], [11.34, 0.12, 6.31], [8.81, 2.89, 4.22], [10.92, 6.03, 7.19]], "O": [[8.12, 2.71, 2.27], [10.17, 5.13, 1.38], [7.08, 5.28, 10.21], [2.16, 8.45, 9.45], [5.93, 2.8, 11.28], [3.24, 0.71, 7.16], [5.14, 2.93, 5.85], [4.98, 4.73, 8.24], [0.23, 4.6, 7.45], [8.18, 8.54, 10.12], [9.34, 2.59, 8.75], [10.92, 8.6, 9.86], [9.77, 0.49, 7.0], [4.26, 7.35, 3.44], [9.68, 5.77, 8.38], [8.35, 1.21, 4.48], [0.2, 10.68, 7.43], [0.49, 6.11, 10.12], [4.13, 10.15, 3.17], [9.65, 8.75, 6.69], [9.41, 3.18, 5.96], [1.05, 2.76, 2.31], [2.85, 3.65, 4.19], [7.75, 4.34, 4.27], [0.03, 7.5, 0.81], [2.97, 0.97, 3.18], [3.77, 3.37, 1.57], [11.13, 11.05, 4.79], [6.64, 5.03, 1.3], [11.62, 11.75, 1.88], [4.72, 9.89, 8.64], [2.73, 3.43, 6.97], [10.64, 2.32, 0.63], [7.73, 7.75, 1.04], [2.92, 8.4, 5.25], [7.67, 7.28, 5.1], [2.37, 11.27, 9.75], [5.04, 7.52, 6.65], [2.89, 5.71, 5.91], [7.23, 1.52, 7.17], [0.6, 1.58, 6.15], [4.45, 5.48, 11.01], [10.63, 8.39, 3.26], [5.82, 0.58, 2.86], [1.25, 2.03, 8.88], [8.67, 3.53, 11.57], [9.18, 10.29, 0.39], [0.37, 7.32, 7.65], [1.48, 1.54, 11.64], [7.12, 9.14, 7.37], [11.26, 0.16, 10.28], [10.67, 6.22, 5.49], [7.93, 10.12, 4.81], [5.12, 5.39, 4.98], [4.25, 0.09, 0.69], [1.69, 8.86, 2.62], [5.58, 7.43, 9.37], [6.31, 9.98, 0.08], [0.83, 6.11, 3.03], [10.29, 3.25, 3.31]], "Pb": [[7.19, 5.33, 6.23], [9.52, 11.18, 3.25], [11.41, 9.99, 0.16], [6.53, 0.45, 0.64], [2.56, 10.21, 7.55], [9.35, 6.66, 10.55], [5.5, 6.99, 1.05], [3.71, 3.25, 11.14], [9.24, 1.26, 10.63], [6.49, 0.16, 5.21], [0.63, 5.33, 0.7], [6.0, 3.51, 3.01], [3.78, 9.72, 10.77], [2.37, 5.45, 8.16], [9.51, 9.99, 8.65], [11.64, 8.76, 5.53], [11.07, 3.93, 9.4], [5.21, 2.23, 7.95], [8.9, 6.72, 2.97], [0.24, 4.44, 4.61]]}}, "density": {"method": "The volume that VASP's r²SCAN+rVV10 gave after the learned potential's quench.", "known_error": "It was 4% from the measured density (root mean square) in 45 oxide glasses and dense films.", "g_per_cm3": 6.72}, "thermal_conductivity": {"method": "Calculated by the harmonic theory of Allen and Feldman, in r²SCAN+rVV10 without spin, by our plane-wave PAW DFT code. That relaxed the cell's atoms again at its volume, to 0.003 eV/Å, and found its force constants by perturbation theory, at 500 eV and Γ. They were interpolated to 4×4×4 wavevectors, with the long-ranged forces of the Born charges. A mode's diffusivity sums its couplings to the others by the heat flux, and we gave that sum's delta function a Gaussian's standard deviation of 0.87 meV, which is four spacings of the lower half of the modes. The modes have Bose–Einstein statistics, and the structure is frozen at every temperature. Anharmonicity, the long free paths of sound waves, any electrons' heat and a film's interfaces are left out.", "known_error": "It usually reads low, and it failed its check on films. For about 55 bulk oxide glasses at room temperature, it gave a median 0.8 of the measured value, and 0.65 to 1.1 for eight in ten. About a quarter of those were measured as diffusivities, which we multiplied by our own heat capacities. For 19 oxide and nitride films the median was 0.8 too, but that range was 0.5 to 1.6, and it predicted the changes between one laboratory's films no better than assuming none. In–Zn and In–Ga–Zn oxides read 0.45 to 0.75, and no oxide of Hf or Zr could be checked. Other temperatures are nearly unchecked, and the cold values can be much lower still, as Si₃N₄'s was at 100 K.", "at_300_k_w_per_m_k": 0.416, "along_x_y_and_z_at_300_k_w_per_m_k": [0.383, 0.442, 0.423], "by_temperature_w_per_m_k": {"100 K": 0.259, "150 K": 0.324, "200 K": 0.366, "250 K": 0.395, "300 K": 0.416, "400 K": 0.441, "500 K": 0.455, "600 K": 0.464}}, "dielectric_response": {"method": "Perturbation theory in r²SCAN+rVV10 by our DFT code, on a shifted 2×2×2 mesh, with the ions' part from the harmonic modes at Γ. One soft mode can dominate that part in a cell.", "known_error": "These weren't themselves checked against measurements. In 356 oxide cells both constants were a median 2% above those of a method in VASP, whose static constant erred by about 25% against measured oxides. That one was 1.6 to 1.8 times too high for five of nine films with much La or Zr, and only 0.4 to 0.6 of the four highest measured constants, those of Nb₂O₅, SrTa₂O₆, LaLuO₃ and a bismuth borate.", "electronic_dielectric_constant": 4.1, "static_dielectric_constant": 16.4, "mean_born_charges_e": {"Ge": 3.46, "O": -2.16, "Pb": 3.01}}, "run_times": ["r²SCAN+rVV10 relaxation, perturbation theory with a field and Allen–Feldman sums in our DFT code (100 atoms): 809 s on 16 vCPUs (AMD EPYC)."]}